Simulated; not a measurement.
{"formula": "KZnGaF6", "space_group": "Imma", "property": "effective masses", "method": {"name": "r²SCAN without spin–orbit coupling or phonons, as the bare bands' conductivity masses, averaged over each edge's carriers at 300 K", "program": "The DFT code and BoltzTraP2 26.3.1", "known_error": "In our tests against HSE06 with spin–orbit coupling, r²SCAN's mean masses were 8% off for the electrons of 12 semiconductors and 13% off for the holes of nine, which were mostly too light."}, "notes": ["A carrier's mass is the harmonic mean over directions.", "The distance to the next band is the least at one k-point, among the states within 0.1 eV of the edge.", "The remaining notes are on the crystal's structure and ground state.", "The gap of a halide in r²SCAN is typically 25 to 35% too narrow, by our tests."], "values": {"electron_mass_mₑ": 0.53, "electron_masses_by_direction_mₑ": {"along b": 0.52, "along a": 0.53, "along c": 0.53}, "electron_density_of_states_mass_mₑ": 0.52, "effective_density_of_conduction_states_at_300_K_per_cm3": 9.4e+18, "conduction_bottom_at": "Γ", "distance_to_the_next_conduction_band_eV": 3.58, "hole_mass_mₑ": 2.4, "hole_masses_by_direction_mₑ": {"along a": 1.1, "along c": 5.0, "along b": 6.5}, "hole_density_of_states_mass_mₑ": 2.9, "effective_density_of_valence_states_at_300_K_per_cm3": 1.2e+20, "valence_top_at": "Γ", "distance_to_the_next_valence_band_eV": 0.65}, "structure": {"cell": {"a": 7.083, "b": 7.294, "c": 10.282}, "sites": [["K", "4e", 0, 0.25, 0.5972], ["Zn", "4c", 0.25, 0.25, 0.25], ["Ga", "4a", 0, 0, 0], ["F", "4e", 0, 0.25, 0.332], ["F", "4e", 0, 0.25, 0.9442], ["F", "16j", 0.1908, 0.0424, 0.1222]], "relaxed_in": "r²SCAN", "starting_structure": "a calculated one from the Alexandria database"}, "ground_state": {"method": "r²SCAN", "program": "dft", "energy_above_hull_meV_per_atom": 22, "magnetic_order": "none"}, "run_times": {"this_property": ["r²SCAN single point with band energies (18 atoms, 48 k-points, bands at 38 k-points): 32 s on 4 vCPUs (Intel Xeon).", "r²SCAN single point with band energies, 4 runs (18 atoms, 48 k-points): from 14 s (bands at 206 k-points) to 37 s (bands at 320 k-points) on 16 vCPUs (Intel Xeon), summing to 1.7 min.", "BoltzTraP2, band interpolation and Boltzmann transport (18 atoms, 2 bands, 449 irreducible k-points): 3 s on 4 vCPUs (AMD EPYC).", "Together these used 29 vCPU-minutes."]}}